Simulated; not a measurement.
{"formula": "Y4Ni3Al", "space_group": "Pmm2", "property": "Bader charges", "method": {"name": "r²SCAN, with Bader's analysis of the density", "program": "our DFT code", "known_error": "In our tests on over 100 crystals, our DFT code's and VASP's mean charges of an element differed by 0.01 e in the median, and by about 0.3 e at most, in perchlorates, where our DFT code's match a calculation with all the electrons."}, "notes": ["Sites are numbered by element in the order of the structure's list, and are given only where an element's atoms differ by 0.05 e or more.", "A Bader charge is not an oxidation state: in a salt it's usually smaller, and in an alloy it also counts how the atoms share the space.", "Our own script averages the atoms' charges, and gives any maximum of the density on a bond between two like atoms of a non-metal or metalloid to those atoms.", "Electrons between the atoms, as in an electride, count as an atom's unless the density has a maximum there."], "structure": {"cell": {"a": 3.795, "b": 4.3, "c": 10.414}, "sites": [["Y", "1a", 0, 0, 0], ["Y", "1b", 0, 0.5, 0.3045], ["Y", "1c", 0.5, 0, 0.5129], ["Y", "1d", 0.5, 0.5, 0.7757], ["Ni", "1a", 0, 0, 0.7096], ["Ni", "1b", 0, 0.5, 0.5788], ["Ni", "1c", 0.5, 0, 0.2162], ["Al", "1d", 0.5, 0.5, 0.0845]], "relaxed_in": "r²SCAN", "starting_structure": "a calculated one from the Alexandria database"}, "values": {"mean_charges_e": {"Y": 1.47, "Ni": -1.68, "Al": -0.83}, "charges_of_unlike_sites_e": {"Y1": 1.43, "Y2": 1.47, "Y3": 1.47, "Y4": 1.49, "Ni1": -1.5, "Ni2": -1.5, "Ni3": -2.03}, "mean_basin_volumes_Å3": {"Y": 17.5, "Ni": 25.0, "Al": 24.9}}, "ground_state": {"method": "r²SCAN", "program": "our DFT code", "energy_above_hull_meV_per_atom": 58, "magnetic_order": "none"}, "run_times": {"this_property": ["Our DFT code, r²SCAN single point with Bader charges (8 atoms, 528 k-points): 37 s on 4 vCPUs (AMD EPYC)."]}}